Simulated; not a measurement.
{"defect": "interstitial O", "place": "0.6 Å into the Si from interface 2, the lower (001) face of Si under HfO₂", "stack": "HfO₂ on Si(001)", "series": ["interstitial O in a stack of HfO₂ on Si(001), by its depth at interface 2, the lower (001) face of Si under HfO₂"], "model": "The clean cell has 237 atoms and is 10.9 × 10.9 Å in the plane. It repeats 17 Å of Si and 14 Å of amorphous HfO₂, with no vacuum. The cell is a periodic stack of 17 Å of Si(001), at its own r²SCAN lattice in the plane, and 14 Å of amorphous HfO₂, of about 10.0 g/cm³. The channel's two faces have 24 Si–O and 4 Si–H bonds, and 2 Si–Si between their own atoms. The film has just enough oxygen to close every shell. The learned potentials NEP89 and PET-MAD melted the film and cooled it over about 160 ps, with restraints that kept the faces' chosen bonds, the layers and a small dipole, and kept it from crystallising. It was chosen from several such quenches for a clean gap and a weak field in the channel, in r²SCAN. r²SCAN made and undid 24 defects in it, to let it settle, and relaxed its atoms and its period. A real interface has many local structures, and this is only one model.", "method": "Plane-wave PAW DFT in our DFT code, with waves that fade out about a cutoff of 510 eV and end at 561, the one k-point (¼, ¼, ¼) and 0.01 eV of Gaussian smearing. The meta-GGA r²SCAN and the screened hybrid HSE06 each relaxed all the atoms, at a fixed lattice. The learned potential PET-MAD, which knows no charge, relaxed 124 starts near this site and proposed 23 forms. Rough neutral single points, and then the relaxed states' orbitals, suggested which charges could be stable with the Fermi level between about -1.6 and 2.7 eV on HSE06's scale below. No charge past ±4 was tried, nor past ±2 in a cell that differs from the clean one only by an O atom or an added H. r²SCAN relaxed the likeliest forms, and some that were built by rule, with the charge +2, +1 or 0. In each charge that it held, it also relaxed any new form among the lowest two that another learned potential found from those forms and 32 or more distortions. That search had two rounds, whose starts and forms are counted together, repeats included. The second had more and other distortions, and handed up to twice as many forms to r²SCAN. In the end each charge's Gaussian was moved across the layers from the defect's centre, by its fitted dipole over that charge and by 4 Å at most. The dipole was fitted again there, and that correction is the one used unless it gave a lower energy. The forms were then ranked again. HSE06 relaxed the lowest of them and further starts, with the charge +2, +1 or 0. Each charge's lowest state was then solved again, in every functional, with a free spin and a search for lower electronic states. A charge counts only if it stays at the defect. Its periodic images are removed by this study's own solution of Komsa and Pasquarello's model, with a Gaussian charge and a fitted dipole between layers of calculated permittivity, lined up at the far atoms. As a check, HSE06 relaxed each state again in a cell of twice the area, without that search. A layer's band edges are calculated apart, in the same functional on a k-mesh, and lined up by the potential at its inner atoms. They are the bulk material's, and lack a thin layer's confinement, though a monolayer's are those of the lone sheet. A crystal's have r²SCAN's shift from spin–orbit coupling, which nothing else has, and a glass's lie in the tails of its bands. No energy has vibrations or temperature.", "known_errors": "Against 10 measured levels of dangling bonds at Si and SiC under SiO₂, HSE06 was 0.58 eV off on average (28% of the gap). That failed our check, as it did no better between like cases than predicting no change. On Si its +1/0 levels were on average 0.31 eV too low (28%), and its 0/−1 levels 0.13 eV too high (12%). On SiC those of a C adatom over a second-layer C, which may not be the measured centre, were 2.01 eV too high (62%). Against 46 measured levels of main-group defects in bulk crystals, placed in the middle of such stacks' channels, HSE06 gave a value for 43, and was 0.13 eV off on average (7% of the gap). That missed our marks, but beat predicting no change between like cases. Against 24 measured levels of transition metals placed likewise, HSE06 was 0.18 eV off on average (13% of the gap). That passed our check. Against 9 measured levels in insulators, which are less surely assigned, HSE06 gave a value for 7, and was 0.54 eV off on average (8% of the insulator's calculated gap), mostly too low. That missed our marks, but beat predicting no change between like cases. Against 36 measured valence offsets at insulators, HSE06 was 0.73 eV off on average (36% of their size), mostly too low. That missed our marks, but beat predicting no change between like cases. HSE06's isotropic hyperfine couplings were a median of 22% from 9 measured ones. That missed our marks, but beat predicting no change between like cases. This stack's HSE06 barrier for holes from Si into amorphous HfO₂, as a mean over its interfaces, is 0.20 eV (8%) under the median of 6 laboratories' measurements, which span 0.6 eV. This stack's HSE06 barrier for electrons from the valence edge of Si into amorphous HfO₂, as a mean over its interfaces, is 0.07 eV (2%) under one laboratory's measurement. A 4×4 k-mesh moved r²SCAN's formation energies of seven defects by up to 0.03 eV (about 1%) in a stack on Si that is 12 Å wide, and a Si vacancy's by 0.18 eV (about 5%) in one of 11 Å. The search for forms had one round unless the method says two, and it can miss a lower one, above all in a glass. After one round, a harder search put some charge over 0.1 eV lower in r²SCAN in 18 of 70 random defects, by 0.55 eV on average (19% of those formation energies) and up to 1.3. After two, a third round did so in 8 of 50 others, by 0.47 eV on average (23% of those formation energies) and up to 1.0. A state with fewer than two unpaired electrons had our DFT code's light search for lower electronic states, and its standard one lowered none of 180 such states. In 139 defects, VASP's r²SCAN levels on the same structures differed by 0.02 eV on average (0.8% of the first layer's HSE06 gap).", "notes": ["At a level outside the gap of Si, one of the two charges would in time give its carrier to those bands. It stays at the defect here, since this thin cell's gap is wider or its own atoms hold it."], "conventions": "Edges, levels and orbitals count from each functional's own valence edge of Si, where that layer comes nearest to the defect. A formation energy has the Fermi level there, and exchanges atoms with O₂ molecules. Atoms keep their numbers in the clean stack. The near atoms' places count from the defect's centre, with z across the layers. Each is at its periodic image nearest that, so a bond may cross the cell's edge. An IAO charge is an atom's charge in our DFT code's intrinsic atomic orbitals. A distortion includes any shift of whole layers against each other, which so small a cell can exaggerate.", "band_edges_eV": {"HSE06": {"Si": {"valence": 0.0, "conduction": 1.13}, "amorphous HfO₂": {"valence": -2.86, "conduction": 2.69}}, "HISS": {"Si": {"valence": 0.0, "conduction": 1.41}, "amorphous HfO₂": {"valence": -3.22, "conduction": 3.13}}, "TASK": {"Si": {"valence": 0.0, "conduction": 1.0}, "amorphous HfO₂": {"valence": -2.6, "conduction": 2.71}}, "r²SCAN": {"Si": {"valence": 0.0, "conduction": 0.76}, "amorphous HfO₂": {"valence": -2.34, "conduction": 2.11}}, "G₀W₀ from HSE06, in the bulk crystal, on HSE06's scale, with no like correction to the defect's levels": {"known_error": "G₀W₀'s edges aren't shown to be better than the hybrids'. It has no vertex terms or vibrations, its gap of Si is 1.41 eV, or 26% over the 1.12 measured at room temperature, and a start from r²SCAN made seven crystals' gaps 6 to 15% narrower.", "Si": {"valence": -0.55, "conduction": 0.86}}}, "lowest held charges as the Fermi level rises through the gap of Si": {"HSE06": ["+2", "0"], "HISS": ["+2", "0"], "TASK": ["+2", "0"], "r²SCAN": ["+2", "0"]}, "charge_transition_levels": [{"charges": "+2/+1", "eV": {"HSE06": 1.01, "HISS": 1.18, "TASK": 0.9, "r²SCAN": 0.7}, "against Si": {"in the gap": ["HSE06", "HISS", "TASK", "r²SCAN"]}, "in_HSE06": {"both_charges_can_be_the_lowest": false, "mass_weighted_distortion_angstrom_root_u": 6.5, "that without the shift of the whole Si against the rest": 5.5, "note": "The two charges differ in their bonds, so the distortion and any relaxation energy include that rebonding, which may have a barrier.", "from the edges of Si, eV": {"over_valence": 1.01, "under_conduction": 0.11}, "from the edges of amorphous HfO₂, eV": {"over_valence": 3.88, "under_conduction": 1.68}, "at the fixed atoms of charge +1": {"vertical_level_eV": 0.02, "relaxation_energy_eV": 0.99}, "eV in a cell of twice the area": 0.93}}, {"charges": "+2/0", "eV": {"HSE06": 0.3, "HISS": 0.48, "TASK": 0.11, "r²SCAN": 0.05}, "against Si": {"in the gap": ["HSE06", "HISS", "TASK", "r²SCAN"]}, "in_HSE06": {"both_charges_can_be_the_lowest": true, "mass_weighted_distortion_angstrom_root_u": 18.2, "note": "The two charges differ in their bonds, so the distortion and any relaxation energy include that rebonding, which may have a barrier.", "from the edges of Si, eV": {"over_valence": 0.3, "under_conduction": 0.83}, "from the edges of amorphous HfO₂, eV": {"over_valence": 3.16, "under_conduction": 2.39}, "eV in a cell of twice the area": 0.29}}, {"charges": "+1/0", "eV": {"HSE06": -0.41, "HISS": -0.22, "TASK": -0.67, "r²SCAN": -0.6}, "against Si": {"under the valence edge": ["HSE06", "HISS", "TASK", "r²SCAN"]}, "in_HSE06": {"both_charges_can_be_the_lowest": false, "mass_weighted_distortion_angstrom_root_u": 16.0, "note": "The two charges differ in their bonds, so the distortion and any relaxation energy include that rebonding, which may have a barrier.", "from the edges of Si, eV": {"over_valence": -0.41, "under_conduction": 1.54}, "from the edges of amorphous HfO₂, eV": {"over_valence": 2.45, "under_conduction": 3.11}, "eV in a cell of twice the area": -0.36}}], "charge_states": [{"charge": "+2", "formation_energy_eV": {"HSE06": -4.51, "HISS": -5.21, "r²SCAN": -4.17}, "in_HSE06": {"net_spin_moment_mu_B": 0, "atoms": [{"atom": "O238", "bonds_angstrom": {"Si2": 1.581, "Si9": 1.67}, "bond_angles_degrees": [144.1], "iao_charge": -0.9}, {"atom": "Si2", "bonds_angstrom": {"O238": 1.581, "O118": 1.607, "O155": 1.614, "O120": 1.665}, "bond_angles_degrees": [101.4, 102.2, 102.7, 111.8, 117.1, 120.6], "iao_charge": 1.76, "iao_charge_in_the_clean_stack": 1.06}, {"atom": "Si9", "bonds_angstrom": {"O238": 1.67, "Si1": 2.355, "Si18": 2.358, "Si17": 2.376}, "bond_angles_degrees": [97.1, 105.3, 107.4, 110.2, 111.0, 125.2], "iao_charge": 0.45, "iao_charge_in_the_clean_stack": -0.18}, {"atom": "Si10", "bonds_angstrom": {"O120": 1.77, "Si7": 2.315, "Si20": 2.397, "Si21": 2.444}, "bond_angles_degrees": [94.1, 96.6, 98.2, 113.6, 124.7, 131.2], "iao_charge": 0.44, "iao_charge_in_the_clean_stack": -0.17}, {"atom": "O155", "bonds_angstrom": {"Si2": 1.614, "Hf143": 2.099, "Hf212": 2.351}, "bond_angles_degrees": [100.4, 100.9, 157.6], "iao_charge": -0.87, "iao_charge_in_the_clean_stack": -0.77}, {"atom": "Hf174", "bonds_angstrom": {"O196": 1.96, "O121": 1.995, "O187": 2.057, "O137": 2.167, "O134": 2.183, "O118": 2.716}, "iao_charge": 1.63, "iao_charge_in_the_clean_stack": 1.63}, {"atom": "O158", "bonds_angstrom": {"Hf143": 2.041, "Hf169": 2.049, "Hf147": 2.379}, "bond_angles_degrees": [97.5, 123.7, 137.0], "iao_charge": -0.81, "iao_charge_in_the_clean_stack": -0.84}, {"atom": "Hf215", "bonds_angstrom": {"O233": 1.926, "O221": 1.97, "O151": 1.996, "O128": 2.181, "O161": 2.216}, "iao_charge": 1.63, "iao_charge_in_the_clean_stack": 1.61}], "new_bonds_angstrom": {"Si2–O155": 1.61, "Si2–O238": 1.58, "Si9–O238": 1.67, "Si10–O120": 1.77, "O118–Hf174": 2.72, "Hf179–O181": 2.54}, "broken_bonds_angstrom": {"Si2–Si9": 3.09, "Si2–Si10": 3.1, "O155–Hf174": 3.39, "O158–Hf215": 3.26}, "largest_move_of_a_host_atom_angstrom": {"within 5 Å": 1.28, "beyond": 0.65}, "included_correction_for_periodic_images_eV": 0.09, "near_atoms_angstrom": {"O238": [-0.45, 0.24, -0.14], "Si9": [-1.27, -0.58, 1.05], "Si2": [-0.52, 1.48, -1.12], "O120": [0.9, 2.29, -0.78], "Si18": [0.23, -1.73, 2.47], "O155": [-0.39, 1.28, -2.72], "Si10": [1.69, 2.53, 0.79], "Si1": [-2.2, -2.24, -0.34], "O118": [-1.8, 2.45, -0.99], "O123": [2.57, -1.28, -1.78], "O119": [-2.46, -1.73, -1.85], "O117": [-1.03, -3.36, -0.63], "Si17": [-2.51, 0.93, 2.4], "Si5": [3.07, -1.94, -0.33], "Si12": [1.6, -3.1, 1.12], "Si21": [2.79, 0.95, 2.3], "O175": [-0.22, -0.99, -3.82], "Hf143": [1.23, 2.54, -3.15], "Si20": [0.31, 3.64, 2.4], "O158": [3.12, 1.8, -2.97], "Hf169": [4.01, -0.05, -2.96], "Si7": [3.68, 3.37, -0.05], "Hf212": [-1.04, 0.67, -4.89], "O134": [-0.37, 4.06, -3.2], "O161": [1.01, 1.68, -4.96], "Hf174": [-2.54, 3.86, -3.19], "O187": [-2.49, 2.28, -4.5], "O121": [-3.0, 4.58, -1.39], "O137": [-4.61, 3.31, -3.49], "Hf147": [4.3, 3.83, -3.38], "Hf215": [2.82, 1.97, -6.21], "O151": [4.35, 2.8, -5.24], "O196": [-2.66, 5.03, -4.76], "O221": [3.51, 0.2, -6.72], "O233": [1.94, 3.25, -7.36], "O128": [4.12, 2.13, -7.96]}}, "change of HSE06's formation energy in a cell of twice the area, eV": -0.06, "higher_forms_without_the_electronic_search": {"r²SCAN": [{"eV_higher": 0.68, "net_spin_moment_mu_B": 0, "new_bonds_angstrom": {"Si2–O155": 1.62, "Si2–O238": 1.61, "Si7–O120": 1.63, "Si9–O238": 1.67, "Si10–O120": 1.67, "Hf179–O181": 2.47}, "broken_bonds_angstrom": {"Si2–Si9": 2.93, "Si2–O120": 2.84, "Si7–Si10": 2.97, "O120–Hf143": 3.59, "O155–Hf174": 4.47, "O155–Hf212": 3.91}}, {"eV_higher": 0.81, "net_spin_moment_mu_B": 0, "new_bonds_angstrom": {"Si1–O238": 1.67, "Si2–O155": 1.63, "Si2–O238": 1.6, "Si9–Si16": 2.45, "Si10–O120": 1.8}, "broken_bonds_angstrom": {"Si1–Si16": 3.45, "Si2–Si9": 3.86, "Si2–Si10": 3.15, "O155–Hf174": 3.08, "O158–Hf215": 3.25}}, {"eV_higher": 1.03, "net_spin_moment_mu_B": 0, "new_bonds_angstrom": {"Si1–O238": 1.85, "Si2–O155": 1.63, "Si2–O238": 1.75, "Si9–O238": 1.91}, "broken_bonds_angstrom": {"Si1–Si9": 3.25, "Si2–Si9": 2.9, "Si2–Si10": 3.74, "O123–Hf211": 2.96, "Hf143–O155": 2.83}}, {"eV_higher": 1.12, "net_spin_moment_mu_B": 0, "new_bonds_angstrom": {"Si2–O155": 1.65, "Si2–O238": 1.65, "Si9–Si10": 2.59, "Si9–O238": 1.72}, "broken_bonds_angstrom": {"Si1–Si9": 3.83, "Si2–Si9": 2.78, "Si2–Si10": 3.49}}]}}, {"charge": "+1", "formation_energy_eV": {"HSE06": -3.49, "HISS": -4.03, "r²SCAN": -3.47}, "in_HSE06": {"net_spin_moment_mu_B": 1, "atoms": [{"atom": "O238", "bonds_angstrom": {"Si2": 1.592, "Si9": 1.666}, "bond_angles_degrees": [149.8], "iao_charge": -0.89}, {"atom": "Si10", "bonds_angstrom": {"Si21": 2.318, "Si7": 2.326, "Si20": 2.339}, "bond_angles_degrees": [98.1, 107.8, 122.4], "iao_charge": -0.01, "iao_charge_in_the_clean_stack": -0.17}, {"atom": "Si2", "bonds_angstrom": {"O238": 1.592, "O120": 1.611, "O118": 1.63, "O155": 1.63}, "bond_angles_degrees": [98.7, 100.3, 109.1, 112.7, 114.0, 121.0], "iao_charge": 1.76, "iao_charge_in_the_clean_stack": 1.06}, {"atom": "Si9", "bonds_angstrom": {"O238": 1.666, "Si1": 2.366, "Si17": 2.381, "Si18": 2.392}, "bond_angles_degrees": [96.7, 103.0, 105.2, 110.7, 117.1, 124.7], "iao_charge": 0.47, "iao_charge_in_the_clean_stack": -0.18}, {"atom": "O155", "bonds_angstrom": {"Si2": 1.63, "Hf212": 2.14, "Hf143": 2.186}, "bond_angles_degrees": [91.2, 103.0, 165.7], "iao_charge": -0.85, "iao_charge_in_the_clean_stack": -0.77}, {"atom": "Hf174", "bonds_angstrom": {"O196": 1.973, "O121": 2.013, "O187": 2.088, "O134": 2.159, "O137": 2.167, "O118": 2.528}, "iao_charge": 1.64, "iao_charge_in_the_clean_stack": 1.63}, {"atom": "O158", "bonds_angstrom": {"Hf169": 2.047, "Hf143": 2.089, "Hf147": 2.312}, "bond_angles_degrees": [98.1, 124.6, 137.3], "iao_charge": -0.81, "iao_charge_in_the_clean_stack": -0.84}, {"atom": "Hf215", "bonds_angstrom": {"O233": 1.934, "O221": 1.981, "O151": 2.004, "O161": 2.164, "O128": 2.217}, "iao_charge": 1.62, "iao_charge_in_the_clean_stack": 1.61}], "new_bonds_angstrom": {"Si2–O155": 1.63, "Si2–O238": 1.59, "Si9–O238": 1.67, "O118–Hf174": 2.53}, "broken_bonds_angstrom": {"Si2–Si9": 3.14, "Si2–Si10": 3.54, "O155–Hf174": 3.25, "O158–Hf215": 3.05}, "largest_move_of_a_host_atom_angstrom": {"beyond": 0.71}, "hirshfeld_spins": {"Si10": 0.49}, "hyperfine_couplings_MHz": [{"atom": "Si10", "isotope": "Si-29", "isotropic": -336.6, "principal_values": [-464.2, -273.2, -272.3]}, {"atom": "O120", "isotope": "O-17", "isotropic": -60.8, "principal_values": [-72.0, -55.2, -55.1]}, {"atom": "Si29", "isotope": "Si-29", "isotropic": -54.6, "principal_values": [-64.4, -50.7, -48.7]}, {"atom": "Si7", "isotope": "Si-29", "isotropic": 18.0, "principal_values": [13.4, 19.8, 20.9]}], "localised_orbitals": [{"eV": 0.03, "spin": "up", "filling": 1.0, "share_on_the_near_atoms": 0.48, "largest_shares": {"Si10": 0.38, "Si21": 0.06}}], "included_correction_for_periodic_images_eV": 0.03, "near_atoms_angstrom": {"O238": [-0.56, 0.34, -0.31], "Si9": [-1.23, -0.5, 0.97], "Si2": [-0.61, 1.56, -1.33], "O120": [0.77, 2.39, -1.23], "Si18": [0.28, -1.66, 2.42], "Si1": [-2.17, -2.24, -0.32], "Si10": [1.79, 2.35, 1.15], "O155": [-0.63, 1.31, -2.94], "O123": [2.6, -1.22, -1.74], "O118": [-1.92, 2.5, -1.17], "O117": [-0.98, -3.35, -0.57], "Si17": [-2.46, 0.96, 2.38], "O119": [-2.46, -1.79, -1.85], "Si5": [3.11, -1.9, -0.3], "Si12": [1.64, -3.08, 1.14], "O175": [-0.24, -0.99, -3.86], "Si21": [2.99, 0.94, 2.54], "Hf143": [1.13, 2.58, -3.21], "Si20": [0.36, 3.63, 2.49], "O158": [3.08, 1.82, -3.16], "Si7": [3.58, 3.28, 0.0], "Hf169": [3.97, -0.01, -2.99], "Hf212": [-1.09, 0.69, -4.94], "O134": [-0.47, 4.11, -3.29], "O161": [0.94, 1.65, -5.06], "Hf174": [-2.61, 3.86, -3.19], "O121": [-3.03, 4.68, -1.39], "O187": [-2.58, 2.34, -4.62], "Hf147": [4.21, 3.82, -3.37], "O137": [-4.69, 3.31, -3.48], "Hf215": [2.76, 1.96, -6.19], "O151": [4.3, 2.87, -5.28], "O196": [-2.73, 5.03, -4.77], "O221": [3.5, 0.19, -6.7], "O233": [1.92, 3.25, -7.36], "O128": [4.07, 2.11, -7.97]}}, "change of HSE06's formation energy in a cell of twice the area, eV": -0.14, "higher_forms_without_the_electronic_search": {"HSE06": [{"eV_higher": 0.05, "net_spin_moment_mu_B": 1, "new_bonds_angstrom": {"Si2–O155": 1.67, "Si2–O238": 1.6, "Si9–O238": 1.68, "Hf179–O181": 2.62}, "broken_bonds_angstrom": {"Si2–Si9": 3.06, "Si2–Si10": 3.47}}], "r²SCAN": [{"eV_higher": 0.49, "net_spin_moment_mu_B": 1, "new_bonds_angstrom": {"Si1–O238": 1.65, "Si2–O155": 1.67, "Si2–O238": 1.61, "Si9–Si16": 2.47}, "broken_bonds_angstrom": {"Si1–Si16": 3.43, "Si2–Si9": 4.0, "Si2–Si10": 3.74}}, {"eV_higher": 0.9, "net_spin_moment_mu_B": 1, "new_bonds_angstrom": {"Si2–O155": 1.61, "Si2–O238": 1.61, "Si9–Si10": 2.55, "Si9–O238": 1.69, "O118–Hf174": 2.45, "O126–Hf147": 2.71}, "broken_bonds_angstrom": {"Si1–Si9": 3.56, "Si2–Si9": 2.88, "Si2–Si10": 3.53, "O155–Hf174": 3.2, "O158–Hf215": 2.93}}, {"net_spin_moment_mu_B": 1, "new_bonds_angstrom": {"Si1–Hf213": 2.91, "Si2–O155": 1.63, "Si2–O238": 1.6, "Si9–O119": 1.62, "Si9–O238": 1.65, "O118–Hf174": 2.45, "O126–Hf147": 2.49, "Hf179–O181": 2.57}, "broken_bonds_angstrom": {"Si1–Si9": 3.08, "Si2–Si9": 3.08, "Si2–Si10": 3.47, "O119–Hf213": 4.04, "O155–Hf174": 3.28, "O158–Hf215": 2.92}}]}}, {"charge": "0", "formation_energy_eV": {"HSE06": -3.91, "HISS": -4.25, "r²SCAN": -4.06}, "in_HSE06": {"net_spin_moment_mu_B": 0, "atoms": [{"atom": "O238", "bonds_angstrom": {"Si2": 1.617, "Si9": 1.658}, "bond_angles_degrees": [129.8], "iao_charge": -0.9}, {"atom": "Si2", "bonds_angstrom": {"O120": 1.604, "O238": 1.617, "O118": 1.625, "Si10": 2.293}, "bond_angles_degrees": [104.3, 107.0, 109.7, 111.1, 111.2, 113.6], "iao_charge": 1.45, "iao_charge_in_the_clean_stack": 1.06}, {"atom": "Si9", "bonds_angstrom": {"O238": 1.658, "Si18": 2.342, "Si1": 2.363, "Si17": 2.399}, "bond_angles_degrees": [99.1, 102.6, 106.3, 107.5, 118.6, 120.9], "iao_charge": 0.47, "iao_charge_in_the_clean_stack": -0.18}], "new_bonds_angstrom": {"Si2–O238": 1.62, "Si9–O238": 1.66}, "broken_bonds_angstrom": {"Si2–Si9": 2.97}, "largest_move_of_a_host_atom_angstrom": {"within 5 Å": 0.4, "beyond": 0.19}, "included_correction_for_periodic_images_eV": 0.0, "near_atoms_angstrom": {"O238": [0.0, 0.0, 0.0], "Si2": [0.39, 1.54, -0.31], "Si9": [-1.08, -0.62, 1.09], "O118": [-1.01, 2.37, -0.4], "O120": [1.2, 1.63, -1.69], "Si1": [-2.13, -2.22, -0.29], "Si18": [0.31, -1.79, 2.58], "Si10": [1.8, 2.46], "O123": [2.61, -1.16, -1.73], "Si17": [-2.37, 0.89, 2.43], "O119": [-2.47, -1.78, -1.8], "O117": [-0.98, -3.36, -0.54], "Si5": [3.11, -1.84, -0.29], "Si12": [1.68, -3.08, 1.17], "O175": [-0.34, -0.82, -3.79], "O155": [-1.14, 1.96, -3.3], "Si21": [2.99, 0.94, 2.57]}}, "change of HSE06's formation energy in a cell of twice the area, eV": -0.09, "higher_forms_without_the_electronic_search": {"r²SCAN": [{"eV_higher": 1.09, "net_spin_moment_mu_B": 0, "new_bonds_angstrom": {"Si1–O238": 1.65, "Si2–O238": 1.64, "Si9–Si16": 2.47}, "broken_bonds_angstrom": {"Si1–Si16": 3.55, "Si2–Si9": 3.85}}, {"eV_higher": 1.18, "net_spin_moment_mu_B": 0, "new_bonds_angstrom": {"Si2–O155": 1.69, "Si2–O238": 1.6, "Si9–O238": 1.69, "Hf179–O181": 2.51}, "broken_bonds_angstrom": {"Si2–Si9": 3.07, "Si2–Si10": 3.29}}, {"eV_higher": 1.27, "net_spin_moment_mu_B": 0, "new_bonds_angstrom": {"Si2–O155": 1.63, "Si2–O238": 1.59, "Si9–O238": 1.67, "O118–Hf174": 2.42, "O126–Hf147": 2.72, "Hf179–O181": 2.58}, "broken_bonds_angstrom": {"Si2–Si9": 3.16, "Si2–Si10": 3.44, "O155–Hf174": 3.2, "O158–Hf215": 2.85}}, {"eV_higher": 2.18, "net_spin_moment_mu_B": 0, "new_bonds_angstrom": {"Si2–O155": 1.79, "Si2–O238": 1.68, "Si10–O120": 1.74, "Hf211–O238": 2.05}, "broken_bonds_angstrom": {"Si2–Si10": 3.15, "O155–Hf174": 3.35, "O158–Hf215": 3.06}}]}}], "to_add_to_HSE06's_formation_energies_eV": {"with O from amorphous HfO₂ that is in equilibrium with the element Hf": 5.2}, "agreement_of_the_functionals": {"formation_energies_of_one_sign": "3 of 3"}, "run_times": ["r²SCAN relaxation in our DFT code, 23 runs (237 to 238 atoms): 120 to 864 s each on 16 vCPUs (AMD EPYC, AMD EPYC 9755, Intel Xeon, Intel Xeon 6975P-C).", "search of the defect's forms with the learned potential PET-MAD, 2 runs (238 atoms): 801 to 939 s each on 16 vCPUs (AMD EPYC).", "r²SCAN single point with a search for lower states in our DFT code, 4 runs (237 to 238 atoms): 243 to 986 s each on 16 vCPUs (AMD EPYC, Intel Xeon, Intel Xeon 6975P-C).", "r²SCAN rough single points on the proposed forms in our DFT code, 7 runs (238 atoms): 68 to 215 s each on 16 vCPUs (AMD EPYC, AMD EPYC 9755, Intel Xeon, Intel Xeon 6975P-C).", "relaxations with a learned potential, and not DFT, 6 runs (238 atoms): 6 to 18 s each on one shared H100.", "HSE06 relaxation in our DFT code, 3 runs (237 to 238 atoms): 649 to 1,220 s each on 16 vCPUs (AMD EPYC, Intel Xeon).", "HSE06 single point with a search for lower states in our DFT code, 6 runs (237 to 238 atoms): 1,194 to 2,078 s each on 32 vCPUs (AMD EPYC, Intel Xeon).", "HSE06 relaxation in our DFT code, 2 runs (238 atoms): 886 to 979 s each on 32 vCPUs (AMD EPYC).", "HISS single point with a search for lower states in our DFT code, 4 runs (237 to 238 atoms): 1,365 to 2,484 s each on 32 vCPUs (AMD EPYC, Intel Xeon).", "TASK single point with a search for lower states in our DFT code, 4 runs (237 to 238 atoms): 240 to 643 s each on 16 vCPUs (AMD EPYC, Intel Xeon).", "HSE06 relaxation in our DFT code (474 atoms): 61 s on one H200.", "HSE06 relaxation in our DFT code, 3 runs (475 atoms): 57 to 128 s each on one H100."]}